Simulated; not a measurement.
{"material": "amorphous SiO₂/largely crystalline HfO₂ with an oxide layer of 75% Ba and 25% Tb", "family": "dipole layers between amorphous silica and largely crystalline hafnia", "design": {"dopant": "Tb", "codopant": "Ba", "share": 75}, "added_cations_1e14_per_cm2": {"Ba": 5.44, "Tb": 1.81}, "method": "Learned potentials made this structure. NEP89 quenched the two films, and PET-MAD relaxed them, and then, with every mass set to 25 u, melted the middle of the stack at 5000 K, held it at 3200 K for 4.5 ps, cooled it to 1400 K in 9 ps and then to 100 K, and relaxed it. r²SCAN in our DFT code at 500 eV (PAW, Γ point, dipole correction) then relaxed it for up to 12 steps, towards 0.12 eV/Å. Atoms tagged 0 stayed where the potentials put them, and those tagged 2 moved as one body. The undoped stacks' and crystalline oxides' values were calculated beforehand in our DFT code, with the same PAW files. A threshold shift is the vacuum step of a blank, which is the same stack with a layer of HfO₂, less this stack's. The learned potential is poor for open 4f shells, so it melted Y in place of Tb, and only the DFT relaxation tells the two apart. There Tb is trivalent, with its 4f electrons held in the core, so their levels are left out of the gap.", "check_against_measurements": "This method missed its check: for six elements, differences between mean shifts were 0.32 V off, where 0.25 was allowed and predicting no change gives 0.44. That supports a large change's direction, and not its size. The other quantities are unchecked. No measured shift was compared for Ba. No measured shift was compared for Tb.", "limits": "There is no silicon channel, gate metal or fixed charge, and the layer was put at the interface by hand. The potentials have no explicit long-range electrostatics. PET-MAD's energies favour large dipoles more than r²SCAN's do, so it probably exaggerates differences between layers. The slab's free faces can set its gap. The melt's height is fixed by an assumed volume for each oxide, which the added thickness mostly repeats.", "note": "This is one small glass. Its step scatters from glass to glass by 0.6 to 1.2 V, depending on the layer, so only the mean of many is a prediction. A state's shares are as our DFT code divides it among the atoms, and another division would give other shares.", "caution": "Some of these results are doubtful; see the notes after them.", "zero_of_the_shifts": "The blank only adds HfO₂ to HfO₂, which should shift nothing, yet its vacuum step lies 0.26 ± 0.05 V from that of the stack with no layer, for an unknown cause. So the zero of these shifts is unsure by about that much, and those from the blank were mostly more negative than the measured ones.", "threshold_shift_of_all_cells_V": {"mean": -1.059, "standard_error": 0.084, "cells": 127, "mean_from_the_stack_with_no_layer": -0.798}, "r2SCAN": {"vacuum_step_hafnia_less_silica_eV": 0.375, "slab_gap_eV": 3.501, "highest_filled_state_shares": {"O": 0.92, "Si": 0.0, "Hf": 0.04, "Tb": 0.03, "Ba": 0.01}, "lowest_empty_state_shares": {"O": 0.69, "Si": 0.27, "Hf": 0.0, "Tb": 0.0, "Ba": 0.04}, "threshold_shift_V": -2.199, "largest_force_left_eV_per_angstrom": 0.087, "dopants": {"Ba": {"effective_coordination_number": 5.31, "oxygen_bond_angstrom": 2.693, "share_of_its_oxygens_on_Si": 0.5, "share_of_its_oxygens_on_Hf": 0.57}, "Tb": {"effective_coordination_number": 4.77, "oxygen_bond_angstrom": 2.2, "share_of_its_oxygens_on_Si": 0.56, "share_of_its_oxygens_on_Hf": 0.56}}, "Si_O_Si_bridges": 43, "oxygens_on_one_Si": 10, "O_O_bonds": 0}, "structure_from_the_learned_potentials": {"cell_angstrom": [10.5, 10.5, 29.0], "elements": "O Si O O O O O O Si Si O O O Si O O O Si O O Si O O O Si Si O Si Si Si Si O O O O O O Si Si O Si O Si O O O O O Si Si O O O Si O O O Si O O Si O Si O O Si Si O O O O O Hf O O O Hf O O O O O O O O O Hf O Hf O O O O O O O Hf O O O O O Hf O Hf O O O Hf O Hf Hf Hf O O O Hf O Hf Hf O O O Hf Hf O Hf O Hf O O Hf O O O Hf O Hf Hf Hf O Hf O O O Tb O Ba O O O Tb O Ba Ba O Ba Ba O O Ba", "tags": "11000011000111110101000110110001100010001001010111000100100101010110100021211122221122221212212211122111121222221212111121122122212211111212211111111111111111111", "positions_angstrom": [[8.922, 4.464, 12.294], [0.817, 1.099, 9.125], [7.84, 9.416, 5.525], [8.157, 5.403, 7.314], [1.144, 0.239, 5.772], [3.814, 4.537, 5.512], [6.439, 8.542, 10.022], [6.424, 0.786, 9.694], [5.002, 1.686, 6.047], [2.759, 5.348, 6.475], [5.724, 2.92, 5.301], [5.398, 2.369, 12.704], [4.124, 9.725, 9.671], [2.822, 9.677, 10.71], [10.478, 6.612, 11.5], [7.286, 1.455, 14.304], [7.448, 3.324, 8.823], [9.901, 5.074, 11.229], [1.737, 1.59, 7.894], [1.767, 8.378, 10.859], [8.158, 5.497, 5.687], [0.932, 2.723, 5.574], [3.029, 6.828, 5.893], [9.382, 4.958, 9.668], [0.13, 8.245, 11.348], [9.995, 9.21, 8.577], [9.76, 8.597, 10.008], [1.217, 2.686, 11.545], [6.322, 9.556, 6.091], [4.019, 7.942, 6.509], [8.679, 4.283, 8.364], [5.329, 5.978, 9.853], [0.894, 4.307, 11.395], [1.177, 5.092, 6.374], [6.14, 9.698, 7.709], [0.122, 8.522, 5.529], [0.594, 2.092, 12.869], [4.744, 5.787, 8.371], [5.435, 4.437, 5.756], [9.903, 0.354, 8.627], [6.085, 2.542, 14.205], [5.652, 0.36, 5.431], [0.051, 3.935, 6.152], [4.133, 4.56, 12.244], [9.838, 3.474, 7.546], [5.114, 3.005, 10.11], [8.956, 8.503, 7.565], [1.767, 0.22, 10.088], [4.539, 8.843, 12.906], [6.126, 2.297, 9.03], [4.578, 7.365, 7.946], [5.369, 8.294, 5.677], [9.338, 4.465, 5.198], [6.009, 7.2, 10.884], [8.583, 6.984, 5.286], [2.973, 9.179, 6.418], [0.353, 2.216, 10.194], [1.333, 9.26, 6.375], [5.412, 1.902, 7.592], [2.859, 2.498, 11.437], [9.041, 8.372, 5.943], [4.662, 7.641, 11.732], [1.845, 1.586, 6.274], [7.162, 6.603, 11.742], [5.596, 4.886, 7.318], [4.412, 3.132, 11.626], [5.738, 9.803, 9.285], [3.397, 1.702, 5.864], [3.994, 8.154, 14.275], [3.217, 5.222, 8.057], [0.969, 8.95, 7.932], [6.674, 5.241, 5.057], [6.423, 7.747, 23.516], [1.755, 1.793, 16.423], [10.379, 6.009, 23.89], [4.071, 5.455, 15.909], [8.263, 9.636, 18.327], [9.22, 2.647, 20.339], [2.321, 9.505, 23.937], [5.126, 9.496, 23.886], [2.64, 4.249, 22.113], [10.42, 4.26, 21.927], [4.158, 9.361, 20.22], [6.204, 3.57, 18.363], [2.322, 5.999, 23.931], [7.895, 0.75, 22.126], [6.421, 0.748, 23.513], [7.567, 9.501, 23.943], [10.27, 4.369, 19.719], [10.426, 0.752, 21.93], [6.809, 0.276, 19.098], [10.372, 2.512, 23.881], [2.645, 0.75, 22.122], [1.296, 4.827, 16.412], [5.176, 7.742, 21.928], [7.898, 7.754, 22.132], [2.631, 5.794, 17.587], [3.682, 3.984, 18.041], [9.262, 4.82, 17.902], [5.169, 4.246, 21.92], [2.315, 2.504, 23.932], [4.121, 7.273, 17.926], [5.047, 0.613, 19.697], [1.628, 0.325, 18.992], [2.505, 2.05, 18.188], [10.428, 7.766, 21.937], [1.072, 2.829, 19.372], [7.892, 4.256, 22.12], [3.76, 5.999, 22.403], [7.563, 2.501, 23.932], [9.01, 6.004, 22.416], [1.172, 4.253, 23.51], [5.221, 7.269, 15.898], [5.175, 0.743, 21.925], [1.486, 7.418, 16.95], [5.125, 5.992, 23.882], [5.095, 7.548, 19.706], [9.501, 6.104, 14.968], [5.491, 4.13, 16.598], [10.314, 6.229, 16.67], [5.12, 2.5, 23.879], [9.208, 7.582, 17.889], [6.86, 8.081, 18.896], [1.178, 7.754, 23.52], [1.172, 0.753, 23.515], [6.282, 5.823, 19.888], [3.761, 9.5, 22.409], [7.568, 5.998, 23.941], [9.005, 2.505, 22.407], [1.233, 5.625, 19.055], [10.377, 9.512, 23.901], [3.756, 2.5, 22.402], [4.118, 2.43, 20.266], [9.05, 5.924, 20.288], [9.413, 9.666, 20.15], [7.824, 6.228, 18.626], [6.517, 5.884, 16.943], [6.418, 4.249, 23.508], [10.422, 1.034, 19.816], [9.014, 9.505, 22.421], [2.646, 7.752, 22.125], [4.958, 4.253, 19.776], [4.112, 0.885, 18.001], [3.808, 5.954, 20.246], [4.92, 2.489, 15.371], [6.871, 9.716, 14.958], [9.403, 0.881, 18.195], [9.434, 2.028, 16.118], [3.369, 9.836, 12.22], [6.695, 4.021, 14.697], [5.38, 9.173, 16.364], [7.803, 5.779, 13.705], [6.741, 7.469, 14.694], [1.043, 8.156, 19.674], [2.446, 3.518, 14.564], [5.889, 9.681, 12.979], [8.796, 0.812, 11.994], [2.719, 6.004, 10.893], [10.139, 9.213, 12.477], [8.404, 9.989, 16.374], [2.83, 9.71, 16.349]]}, "structure_after_r2SCAN": {"cell_angstrom": [10.5, 10.5, 29.0], "elements": "O Si O O O O O O Si Si O O O Si O O O Si O O Si O O O Si Si O Si Si Si Si O O O O O O Si Si O Si O Si O O O O O Si Si O O O Si O O O Si O O Si O Si O O Si Si O O O O O Hf O O O Hf O O O O O O O O O Hf O Hf O O O O O O O Hf O O O O O Hf O Hf O O O Hf O Hf Hf Hf O O O Hf O Hf Hf O O O Hf Hf O Hf O Hf O O Hf O O O Hf O Hf Hf Hf O Hf O O O Tb O Ba O O O Tb O Ba Ba O Ba Ba O O Ba", "tags": "11000011000111110101000110110001100010001001010111000100100101010110100021211122221122221212212211122111121222221212111121122122212211111212211111111111111111111", "positions_angstrom": [[8.913, 4.404, 12.19], [0.808, 1.102, 9.115], [7.84, 9.416, 5.525], [8.157, 5.403, 7.314], [1.144, 0.239, 5.772], [3.814, 4.537, 5.512], [6.469, 8.552, 9.966], [6.439, 0.799, 9.676], [5.002, 1.686, 6.047], [2.759, 5.348, 6.475], [5.724, 2.92, 5.301], [5.457, 2.28, 12.505], [4.126, 9.749, 9.612], [2.82, 9.661, 10.641], [10.506, 6.596, 11.45], [7.408, 1.41, 14.055], [7.448, 3.324, 8.823], [9.914, 5.066, 11.188], [1.737, 1.59, 7.894], [1.794, 8.342, 10.743], [8.158, 5.497, 5.687], [0.932, 2.723, 5.574], [3.029, 6.828, 5.893], [9.413, 4.983, 9.62], [0.184, 8.221, 11.317], [9.995, 9.21, 8.577], [9.765, 8.614, 10.014], [1.21, 2.682, 11.503], [6.322, 9.556, 6.091], [4.019, 7.942, 6.509], [8.679, 4.283, 8.364], [5.377, 5.963, 9.822], [0.901, 4.298, 11.364], [1.177, 5.092, 6.374], [6.14, 9.698, 7.709], [0.122, 8.522, 5.529], [0.6, 2.046, 12.809], [4.744, 5.787, 8.371], [5.435, 4.437, 5.756], [9.903, 0.354, 8.627], [6.177, 2.459, 13.989], [5.652, 0.36, 5.431], [0.051, 3.935, 6.152], [4.21, 4.518, 12.204], [9.838, 3.474, 7.546], [5.069, 3.026, 10.004], [8.956, 8.503, 7.565], [1.751, 0.215, 10.067], [4.545, 8.825, 12.783], [6.133, 2.299, 9.012], [4.578, 7.365, 7.946], [5.369, 8.294, 5.677], [9.338, 4.465, 5.198], [6.059, 7.201, 10.814], [8.583, 6.984, 5.286], [2.973, 9.179, 6.418], [0.342, 2.232, 10.153], [1.333, 9.26, 6.375], [5.412, 1.902, 7.592], [2.854, 2.508, 11.373], [9.041, 8.372, 5.943], [4.685, 7.629, 11.612], [1.845, 1.586, 6.274], [7.242, 6.623, 11.635], [5.596, 4.886, 7.318], [4.427, 3.101, 11.538], [5.747, 9.819, 9.28], [3.397, 1.702, 5.864], [3.989, 8.08, 14.105], [3.217, 5.222, 8.057], [0.969, 8.95, 7.932], [6.674, 5.241, 5.057], [6.463, 7.636, 23.207], [1.827, 1.715, 16.208], [10.42, 5.897, 23.58], [4.13, 5.364, 15.643], [8.343, 9.505, 18.044], [9.243, 2.533, 20.02], [2.362, 9.394, 23.628], [5.166, 9.385, 23.577], [2.68, 4.138, 21.804], [10.461, 4.149, 21.617], [4.222, 9.255, 19.906], [6.286, 3.481, 18.093], [2.362, 5.888, 23.621], [7.936, 0.639, 21.816], [6.462, 0.637, 23.204], [7.608, 9.39, 23.633], [10.301, 4.245, 19.429], [10.467, 0.64, 21.62], [6.873, 0.142, 18.782], [10.412, 2.401, 23.571], [2.686, 0.638, 21.812], [1.365, 4.745, 16.137], [5.217, 7.63, 21.618], [7.939, 7.643, 21.822], [2.697, 5.688, 17.347], [3.762, 3.878, 17.744], [9.319, 4.699, 17.582], [5.209, 4.135, 21.611], [2.356, 2.393, 23.622], [4.183, 7.161, 17.655], [5.124, 0.497, 19.402], [1.688, 0.208, 18.706], [2.591, 1.937, 17.981], [10.469, 7.654, 21.628], [1.121, 2.716, 19.116], [7.933, 4.144, 21.81], [3.8, 5.888, 22.094], [7.603, 2.39, 23.622], [9.051, 5.893, 22.106], [1.212, 4.142, 23.2], [5.238, 7.205, 15.701], [5.215, 0.632, 21.616], [1.568, 7.325, 16.716], [5.165, 5.881, 23.572], [5.164, 7.448, 19.426], [9.607, 6.108, 14.703], [5.548, 4.035, 16.348], [10.4, 6.155, 16.421], [5.161, 2.388, 23.569], [9.286, 7.469, 17.633], [6.915, 7.952, 18.569], [1.218, 7.643, 23.21], [1.213, 0.642, 23.205], [6.335, 5.724, 19.596], [3.802, 9.389, 22.099], [7.608, 5.886, 23.631], [9.046, 2.394, 22.097], [1.269, 5.504, 18.769], [10.418, 9.401, 23.591], [3.796, 2.389, 22.092], [4.142, 2.32, 19.944], [9.088, 5.801, 19.982], [9.471, 9.552, 19.843], [7.878, 6.107, 18.332], [6.597, 5.781, 16.619], [6.458, 4.138, 23.199], [10.467, 0.929, 19.517], [9.055, 9.394, 22.111], [2.687, 7.641, 21.815], [5.017, 4.152, 19.498], [4.178, 0.768, 17.721], [3.853, 5.844, 19.923], [5.033, 2.344, 15.155], [6.847, 9.722, 14.819], [9.473, 0.764, 17.883], [9.573, 2.027, 15.879], [3.349, 9.819, 12.147], [6.754, 3.936, 14.466], [5.355, 9.108, 16.182], [7.812, 5.763, 13.618], [6.748, 7.498, 14.487], [1.12, 8.052, 19.409], [2.555, 3.396, 14.417], [5.878, 9.682, 12.799], [8.837, 0.717, 11.922], [2.752, 5.978, 10.937], [10.287, 9.193, 12.471], [8.514, 9.834, 16.089], [2.773, 9.636, 16.103]]}, "notes_on_the_results": {"known_limit": "Where our DFT code holds a lanthanide's 4f shell in the core, it uses pslibrary's PAW files with an added f projector. That projector was set by agreement with VASP, so a repeat in VASP isn't wholly independent. "}, "run_times": ["melt and quench of 2 cells with the learned potential PET-MAD, 64 runs (161 atoms): 2,252 to 5,806 s each on 4 vCPUs (AMD EPYC, Intel Xeon).", "r²SCAN relaxation in our DFT code, 127 runs (161 atoms): 147 to 1,047 s each on 16 vCPUs (AMD EPYC, Intel Xeon).", "HSE06 single point in our DFT code, 4 runs (161 atoms): 501 to 868 s each on 16 vCPUs (AMD EPYC, Intel Xeon)."]}